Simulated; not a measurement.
{"series": "Permittivity and gap: anatase TiO₂ with n times 1 Zr for Ti, in the lowest arrangement found, stress-free", "what_changes": "the share", "about": "These values are gathered from the members' own records, and the series may have further members that aren't given here. A pair of members is compared in the methods that have both. The methods disagree on it if two put it in opposite orders, each by more than any stated margin, and it's otherwise too close to tell if one is within that margin. Signs are counted likewise. A percentage is null where the mean size is within the margin. Agreement between methods doesn't show that they're right.", "quantities": [{"quantity": "1000 over the mean static permittivity", "methods_and_checks": [{"for": ["n = 0"], "about": "DFT in VASP at 0 K, in small ordered cells, from structures that the learned potential PET-MAD proposed. Each functional has its own relaxations. A ferroelectric cell's permittivity is that of one frozen domain. So a dopant or strain that makes it more polar can lower it here, and yet raise it at room temperature, by bringing the Curie point nearer. No such permittivity has a check against measurements. Of the checks against measurements that bear on such cells, r²SCAN+rVV10 passed 1 and missed 2, as the members' records say."}, {"for": ["n = 1 in 16 formula units, Ti₁₅ZrO₃₂", "n = 1 in 8 formula units, Ti₇ZrO₁₆"], "about": "DFT in VASP at 0 K, in small ordered cells, from structures that the learned potential PET-MAD proposed. Each functional has its own relaxations. A ferroelectric cell's permittivity is that of one frozen domain. So a dopant or strain that makes it more polar can lower it here, and yet raise it at room temperature, by bringing the Curie point nearer. No such permittivity has a check against measurements. Of the checks against measurements that bear on such cells, r²SCAN+rVV10 passed 1 and missed 3, as the members' records say. It missed the check of changes with doping and alloying. A doped cell is one arrangement in one shape of cell, either of which can decide the sign of a change."}], "members": [{"member": "n = 0", "r²SCAN+rVV10": 21.0, "PBEsol": 19.3, "LDA": 22.4}, {"member": "n = 1 in 16 formula units, Ti₁₅ZrO₃₂", "r²SCAN+rVV10": 19.5, "PBEsol": 17.5, "LDA": 21.4}, {"member": "n = 1 in 8 formula units, Ti₇ZrO₁₆", "r²SCAN+rVV10": 16.3, "PBEsol": 13.9, "LDA": 19.8}], "agreement": {"margin": 0.4, "all methods": {"on_each_member's_sign": {"agree": 3, "disagree": 0}, "on_each_pair's_order": {"agree": 3, "disagree": 0}}, "PBEsol against r²SCAN+rVV10": {"on_each_member's_sign": {"agree": 3, "disagree": 0}, "on_each_pair's_order": {"agree": 3, "disagree": 0}, "mean_difference": -2.03, "mean_absolute_difference_as_percent_of_the_mean_size": 10.7, "mean_absolute_difference_in_changes_between_members_as_percent_of_their_mean_size": 14.9}, "LDA against r²SCAN+rVV10": {"on_each_member's_sign": {"agree": 3, "disagree": 0}, "on_each_pair's_order": {"agree": 3, "disagree": 0}, "mean_difference": 2.27, "mean_absolute_difference_as_percent_of_the_mean_size": 12.0, "mean_absolute_difference_in_changes_between_members_as_percent_of_their_mean_size": 44.7}}}, {"quantity": "the permittivity between fields of ±1 MV/cm along the most polarisable axis", "methods_and_checks": [{"for": ["n = 0"], "about": "DFT in VASP at 0 K, in small ordered cells, from structures that the learned potential PET-MAD proposed. Each functional has its own relaxations. Of the checks against measurements that bear on such cells, r²SCAN+rVV10 passed none and missed 1, as the members' records say."}, {"for": ["n = 1 in 16 formula units, Ti₁₅ZrO₃₂", "n = 1 in 8 formula units, Ti₇ZrO₁₆"], "about": "DFT in VASP at 0 K, in small ordered cells, from structures that the learned potential PET-MAD proposed. Each functional has its own relaxations. Of the checks against measurements that bear on such cells, r²SCAN+rVV10 passed none and missed 1, as the members' records say. A doped cell is one arrangement in one shape of cell, either of which can decide the sign of a change."}], "members": [{"member": "n = 0", "r²SCAN+rVV10": 57.3, "PBEsol": 62.6, "LDA": 53.1}, {"member": "n = 1 in 16 formula units, Ti₁₅ZrO₃₂", "r²SCAN+rVV10": 62.5, "PBEsol": 69.1, "LDA": 56.1}, {"member": "n = 1 in 8 formula units, Ti₇ZrO₁₆", "r²SCAN+rVV10": 72.0, "PBEsol": 79.9, "LDA": 61.3}], "agreement": {"margin": 1.8, "all methods": {"on_each_member's_sign": {"agree": 3, "disagree": 0}, "on_each_pair's_order": {"agree": 3, "disagree": 0}}, "PBEsol against r²SCAN+rVV10": {"on_each_member's_sign": {"agree": 3, "disagree": 0}, "on_each_pair's_order": {"agree": 3, "disagree": 0}, "mean_difference": 6.6, "mean_absolute_difference_as_percent_of_the_mean_size": 10.3, "mean_absolute_difference_in_changes_between_members_as_percent_of_their_mean_size": 17.7}, "LDA against r²SCAN+rVV10": {"on_each_member's_sign": {"agree": 3, "disagree": 0}, "on_each_pair's_order": {"agree": 3, "disagree": 0}, "mean_difference": -7.1, "mean_absolute_difference_as_percent_of_the_mean_size": 11.1, "mean_absolute_difference_in_changes_between_members_as_percent_of_their_mean_size": 44.2}}}, {"quantity": "the gap, in eV", "methods_and_checks": [{"for": ["n = 0"], "about": "DFT in VASP at 0 K, in small ordered cells, from structures that the learned potential PET-MAD proposed. Each functional has its own relaxations, but for the hybrids and any G₀W₀, which are on the r²SCAN+rVV10 structures. Of the checks against measurements that bear on such cells, HSE06 passed 1 and missed none, as the members' records say."}, {"for": ["n = 1 in 16 formula units, Ti₁₅ZrO₃₂", "n = 1 in 8 formula units, Ti₇ZrO₁₆"], "about": "DFT in VASP at 0 K, in small ordered cells, from structures that the learned potential PET-MAD proposed. Each functional has its own relaxations, but for the hybrids and any G₀W₀, which are on the r²SCAN+rVV10 structures. Of the checks against measurements that bear on such cells, HSE06 passed 1 and missed none, as the members' records say. A doped cell is one arrangement in one shape of cell, either of which can decide the sign of a change."}], "members": [{"member": "n = 0", "r²SCAN+rVV10": 2.55, "PBEsol": 2.14, "LDA": 2.11, "HSE06": 3.69, "dielectric-dependent hybrid": 3.5, "G₀W₀": 3.91}, {"member": "n = 1 in 16 formula units, Ti₁₅ZrO₃₂", "r²SCAN+rVV10": 2.55, "PBEsol": 2.15, "LDA": 2.12, "HSE06": 3.7, "dielectric-dependent hybrid": 3.54}, {"member": "n = 1 in 8 formula units, Ti₇ZrO₁₆", "r²SCAN+rVV10": 2.54, "PBEsol": 2.15, "LDA": 2.12, "HSE06": 3.68, "dielectric-dependent hybrid": 3.56}], "agreement": {"margin": 0.02, "all methods": {"on_each_member's_sign": {"agree": 3, "disagree": 0}, "on_each_pair's_order": {"agree": 0, "disagree": 0, "too_close_to_tell": 3}}, "PBEsol against r²SCAN+rVV10": {"on_each_member's_sign": {"agree": 3, "disagree": 0}, "on_each_pair's_order": {"agree": 0, "disagree": 0, "too_close_to_tell": 3}, "mean_difference": -0.4, "mean_absolute_difference_as_percent_of_the_mean_size": 15.7, "mean_absolute_difference_in_changes_between_members_as_percent_of_their_mean_size": null}, "LDA against r²SCAN+rVV10": {"on_each_member's_sign": {"agree": 3, "disagree": 0}, "on_each_pair's_order": {"agree": 0, "disagree": 0, "too_close_to_tell": 3}, "mean_difference": -0.43, "mean_absolute_difference_as_percent_of_the_mean_size": 16.9, "mean_absolute_difference_in_changes_between_members_as_percent_of_their_mean_size": null}, "HSE06 against r²SCAN+rVV10": {"on_each_member's_sign": {"agree": 3, "disagree": 0}, "on_each_pair's_order": {"agree": 0, "disagree": 0, "too_close_to_tell": 3}, "mean_difference": 1.14, "mean_absolute_difference_as_percent_of_the_mean_size": 44.9, "mean_absolute_difference_in_changes_between_members_as_percent_of_their_mean_size": null}, "dielectric-dependent hybrid against r²SCAN+rVV10": {"on_each_member's_sign": {"agree": 3, "disagree": 0}, "on_each_pair's_order": {"agree": 0, "disagree": 0, "too_close_to_tell": 3}, "mean_difference": 0.987, "mean_absolute_difference_as_percent_of_the_mean_size": 38.7, "mean_absolute_difference_in_changes_between_members_as_percent_of_their_mean_size": null}}}]}